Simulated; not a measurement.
{"formula": "Ta6MoOs", "space_group": "I4/mmm", "property": "relaxed structure and formation energy", "method": {"name": "r²SCAN", "program": "our DFT code", "known_error": "On alloys and other crystals with few anions or none in our tests, it missed measured formation enthalpies by 0.05 eV per atom and volumes by 1.5% on average. Its competing phases and elements may have used any of our builds. Put on one zero, their energies agreed within 0.13 meV per atom in nine of ten, but about one magnetic run in fifty ended in another state."}, "notes": ["A learned potential took the relaxation's first steps, and DFT finished it. No distortion of lower symmetry was looked for, except any that an order of spins or orbitals brings, so the crystal may be unstable against one.", "The values with spin–orbit coupling rest on a further run, with no atom moved. All the others leave it out. In our tests on six compounds, our DFT code and VASP differed by 0.01 eV per atom on average in the coupling's effect on the formation energy.", "The hull is built from a list of measured and predicted phases of these elements, in the same method. Most of those were relaxed by a learned potential and then loosely by DFT, which in a few left the potential's cell as it was.", "In our tests the cohesive energies of 22 transition metals missed by 0.4 eV per atom on average, and a compound carries its elements' errors in proportion.", "The states at the Fermi level are averaged over about 0.1 eV.", "A label such as Ta1 counts that element's sites, in the structure's order.", "The formation energy is relative to bcc Ta, bcc Mo and hcp Os.", "Our list of phases has no other structure of this formula, so none was compared."], "structure": {"cell": {"a": 4.544, "c": 13.235}, "sites": [["Ta", "4e", 0, 0, 0.2489], ["Ta", "8g", 0, 0.5, 0.1195], ["Mo", "2a", 0, 0, 0], ["Os", "2b", 0, 0, 0.5]], "relaxed_in": "r²SCAN", "before_relaxation": {"source": "a calculated one from the Alexandria database", "space_group": "I4/mmm", "cell": {"a": 4.571, "c": 13.229}, "sites": [["Ta", "4e", 0, 0, 0.2488], ["Ta", "8g", 0, 0.5, 0.1203], ["Mo", "2a", 0, 0, 0], ["Os", "2b", 0, 0, 0.5]]}}, "values": {"formation_energy_eV_per_atom": -0.262, "energy_above_hull_meV_per_atom": 5, "cohesive_energy_eV_per_atom": 7.95, "band_gap_eV": 0.0, "states_at_fermi_level_per_eV_per_atom": 0.57, "unenhanced_sommerfeld_coefficient_mJ_per_K2_per_mol_of_atoms": 1.33, "density_g_per_cm3": 16.67, "volume_Å3_per_atom": 17.08, "magnetic_order": "none", "formation_energy_with_spin_orbit_eV_per_atom": -0.273, "band_gap_with_spin_orbit_eV": 0.0, "states_at_fermi_level_with_spin_orbit_per_eV_per_atom": 0.59, "dimensions_of_bonding": 3, "is_polar": false, "nearest_neighbours_Å": {"Ta–Mo": 2.77, "Ta–Os": 2.77, "Ta–Ta": 2.85}, "neighbours": {"Ta1": "12 Ta (4 at 2.85, 4 at 2.86 and 4 at 3.21 Å), 1 Mo at 3.29 Å and 1 Os at 3.32 Å", "Ta2": "2 Mo at 2.77 Å, 2 Os at 2.77 Å and 10 Ta at 2.85 to 3.45 Å", "Mo": "10 Ta (8 at 2.77 and 2 at 3.29 Å) and 4 Os at 3.21 Å", "Os": "10 Ta (8 at 2.77 and 2 at 3.32 Å) and 4 Mo at 3.21 Å"}, "lowest_mixture_of_other_formulas": [{"formula": "Ta6Mo2Os", "space_group": "C2/m", "share_of_atoms": 0.562, "formation_energy_eV_per_atom": -0.305, "structure_is_by_analogy": true}, {"formula": "Ta3Os", "space_group": "Pm-3n", "share_of_atoms": 0.25, "formation_energy_eV_per_atom": -0.374, "structure_is_by_analogy": true}, {"formula": "Ta", "space_group": "P-42_1m", "share_of_atoms": 0.188, "formation_energy_eV_per_atom": -0.01, "lies_below_the_elements_reference": true, "structure_is_from": "the Materials Project"}], "energy_above_that_mixture_meV_per_atom": 5}, "notes_on_the_results": {"notes": ["The relaxed crystal is itself among the listed phases, one from Alexandria.", "No lower state came from starting with parallel or opposed spins."]}, "run_times": {"relaxation_and_ground_state": ["The learned potential PET-MAD, first guess at the structure, which DFT may not use (8 atoms): 11 s on 4 vCPUs (AMD EPYC).", "Our DFT code, r²SCAN single point, 11 runs: from 7 s (8 atoms, 243 k-points, light settings) to 49 s (16 atoms, 128 k-points, spin-polarised, light settings) on 4 vCPUs (Intel Xeon), summing to 3.6 min.", "Our DFT code, r²SCAN single point, 2 runs (16 atoms, spin-polarised, light settings): 17 s (128 k-points) and 21 s (144 k-points) on 16 vCPUs (Intel Xeon).", "Our DFT code, r²SCAN relaxation (8 atoms, 256 k-points, 6 steps): 16 s on 4 vCPUs (Intel Xeon).", "Our DFT code, r²SCAN relaxation (8 atoms, 800 k-points, 6 steps): 10 s on 16 vCPUs (Intel Xeon).", "Our DFT code, r²SCAN single point with band energies (8 atoms, 288 k-points, bands at 153 k-points): 21 s on 4 vCPUs (Intel Xeon).", "Our DFT code, r²SCAN single point with density of states (8 atoms, 147 k-points, 1,176-point k-mesh for the density of states): 13 s on 4 vCPUs (Intel Xeon).", "Our DFT code, r²SCAN+SOC single point with density of states (8 atoms, 147 k-points, 1,176-point k-mesh for the density of states): 15 s on 16 vCPUs (Intel Xeon).", "Together these used 35 vCPU-minutes."]}}